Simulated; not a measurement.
{"formula": "BaAuZn", "space_group": "P6_3/mmc", "property": "relaxed structure and formation energy", "method": {"name": "r²SCAN", "program": "dft", "known_error": "On alloys and other crystals with few anions or none in our tests, it missed measured formation enthalpies by 0.05 eV per atom and volumes by 1.5% on average. Its competing phases and elements may have used one too. Put on one zero, their energies agreed within 0.13 meV per atom in nine of ten, but about one magnetic run in fifty ended in another state."}, "notes": ["A learned potential took the relaxation's first steps, and DFT finished it. No distortion of lower symmetry was looked for, except any that an order of spins or orbitals brings, so the crystal may be unstable against one.", "The values with spin–orbit coupling rest on a further run, with no atom moved. All the others leave it out.", "The hull is built from a list of measured and predicted phases of these elements, in the same method. Most of those were relaxed by a learned potential and then loosely by DFT, which in a few left the potential's cell as it was.", "In our tests the cohesive energies of 22 transition metals missed by 0.4 eV per atom on average, and a compound carries its elements' errors in proportion.", "The states at the Fermi level are averaged over about 0.1 eV.", "The formation energy is relative to bcc Ba, fcc Au and hcp Zn.", "Our list of phases has no other structure of this formula, so none was compared."], "values": {"formation_energy_eV_per_atom": -0.591, "energy_above_hull_meV_per_atom": 0, "cohesive_energy_eV_per_atom": 2.9, "band_gap_eV": 0.0, "states_at_fermi_level_per_eV_per_atom": 0.71, "unenhanced_sommerfeld_coefficient_mJ_per_K2_per_mol_of_atoms": 1.67, "density_g_per_cm3": 7.94, "volume_Å3_per_atom": 27.87, "magnetic_order": "none", "formation_energy_with_spin_orbit_eV_per_atom": -0.6, "band_gap_with_spin_orbit_eV": 0.0, "states_at_fermi_level_with_spin_orbit_per_eV_per_atom": 0.72, "dimensions_of_bonding": 3, "is_polar": false, "nearest_neighbours_Å": {"Au–Zn": 2.67, "Ba–Au": 3.49}, "neighbours": {"Ba": "6 Au at 3.49 Å and 6 Zn at 3.49 Å", "Au": "3 Zn at 2.67 Å and 6 Ba at 3.49 Å", "Zn": "3 Au at 2.67 Å and 6 Ba at 3.49 Å"}, "lowest_mixture_of_other_formulas": [{"formula": "Ba3Au4Zn2", "space_group": "C2/m", "share_of_atoms": 0.429, "formation_energy_eV_per_atom": -0.676, "structure_is_from": "Alexandria"}, {"formula": "BaAu", "space_group": "Pnma", "share_of_atoms": 0.286, "formation_energy_eV_per_atom": -0.789, "structure_is_from": "the Materials Project"}, {"formula": "BaZn5", "space_group": "Cmcm", "share_of_atoms": 0.286, "formation_energy_eV_per_atom": -0.26, "structure_is_from": "the Materials Project"}], "energy_above_that_mixture_meV_per_atom": -2}, "structure": {"cell": {"a": 4.631, "c": 9.002}, "sites": [["Ba", "2a", 0, 0, 0], ["Au", "2c", "1/3", "2/3", 0.25], ["Zn", "2d", "1/3", "2/3", 0.75]], "relaxed_in": "r²SCAN", "before_relaxation": {"source": "a calculated one, made by putting other elements into a structure from the Materials Project or the Crystallography Open Database and relaxing it with the learned potential PET-OMat", "space_group": "P6_3/mmc", "cell": {"a": 4.671, "c": 9.191}, "sites": [["Ba", "2a", 0, 0, 0], ["Au", "2c", "1/3", "2/3", 0.25], ["Zn", "2d", "1/3", "2/3", 0.75]]}}, "notes_on_the_results": {"notes": ["The relaxed crystal is itself among the listed phases, one from OQMD.", "No lower state came from starting with parallel or opposed spins."]}, "run_times": {"relaxation_and_ground_state": ["The learned potential PET-MAD, first guess at the structure, which DFT may not use (6 atoms): 13 s on 4 vCPUs (AMD EPYC).", "r²SCAN single point, 8 runs: from 8 s (6 atoms, 256 k-points, light settings) to 40 s (12 atoms, 128 k-points, spin-polarised, light settings) on 4 vCPUs (AMD EPYC), summing to 2.1 min.", "r²SCAN single point, 2 runs (12 atoms, 128 k-points, spin-polarised, light settings): 13 to 18 s each on 16 vCPUs (AMD EPYC).", "r²SCAN relaxation (6 atoms, 256 k-points, 2 steps): 8 s on 4 vCPUs (AMD EPYC).", "r²SCAN relaxation (6 atoms, 726 k-points, 4 steps): 12 s on 16 vCPUs (AMD EPYC).", "r²SCAN single point with band energies (6 atoms, 405 k-points, bands at 128 k-points): 34 s on 4 vCPUs (AMD EPYC).", "r²SCAN single point with density of states (6 atoms, 196 k-points, 1,568-point k-mesh for the density of states): 30 s on 4 vCPUs (AMD EPYC).", "r²SCAN+SOC single point with density of states (6 atoms, 196 k-points, 1,568-point k-mesh for the density of states): 20 s on 16 vCPUs (AMD EPYC).", "Together these used 31 vCPU-minutes."]}}